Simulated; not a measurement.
{"formula": "SrCu2SnSe4", "space_group": "I222", "property": "electronic permittivity and Born charges", "method": {"name": "HSE06 perturbation theory, with the ions held, on the structure from r²SCAN+rVV10", "program": "dft", "known_error": "In our tests of HSE06 on 19 crystals without moments, the electronic permittivity was typically 2% from the measured one, and at worst 35% too low."}, "notes": ["The indices and the reflectance, at normal incidence, hold well below the gap and above the vibrations, and the polarisability is by Clausius and Mossotti's relation. A single permittivity is a mean over directions, and the single index and the reflectance follow from the mean electronic permittivity. The principal indices are listed lowest first, and the birefringence is their spread.", "Tensors have x along a and y in the plane of a and b, and a Born tensor is that of the atom at its site's listed position, with a row for each direction of the field.", "The values leave out spin–orbit coupling.", "The remaining notes are on the crystal's structure and ground state.", "r²SCAN+rVV10 puts Cu's and Ag's filled d levels too high, so such a compound's gap is typically 0.6 to 1.1 eV too narrow, and can close."], "caution": "Some of these results are doubtful; see the notes after them.", "values": {"electronic_permittivity": 6.98, "refractive_index": 2.64, "principal_refractive_indices": [2.507, 2.59, 2.818], "birefringence": 0.311, "reflectance_below_the_gap": 0.203, "electronic_polarisability_Å3_per_formula_unit": 31.7, "electronic_permittivity_tensor": [[7.94, 0, 0], [0, 6.71, 0], [0, 0, 6.28]], "born_charges_e": [{"site": "Sr", "mean": 2.73, "tensor": [[2.27, 0, 0], [0, 2.92, 0], [0, 0, 2.99]]}, {"site": "Cu", "mean": 0.9, "tensor": [[0.98, -0.15, 0], [-0.27, 1.09, 0], [0, 0, 0.64]]}, {"site": "Sn", "mean": 3.0, "tensor": [[3.32, 0, 0], [0, 2.58, 0], [0, 0, 3.1]]}, {"site": "Se", "mean": -1.88, "tensor": [[-1.89, -0.51, -0.05], [-0.27, -1.92, 0.18], [-0.25, 0.16, -1.84]]}]}, "structure": {"cell": {"a": 6.676, "b": 7.418, "c": 8.048}, "sites": [["Sr", "2a", 0, 0, 0], ["Cu", "4j", 0, 0.5, 0.1625], ["Sn", "2c", 0, 0, 0.5], ["Se", "8k", 0.2273, 0.1907, 0.3167]], "relaxed_in": "r²SCAN+rVV10", "starting_structure": "a calculated one from the Alexandria database"}, "ground_state": {"method": "r²SCAN+rVV10", "program": "dft", "energy_above_hull_meV_per_atom": 80, "magnetic_order": "none"}, "notes_on_the_results": {"notes": ["Those differ slightly, which adds to the error of any difference between the runs, and can by itself fail a check.", "The field's first k-mesh was too coarse, so HSE06's response is from a finer one.", "Where the gap without exact exchange is narrow or closed, as it is here, HSE06's electronic permittivity can be far off.", "The structure's stability wasn't tested in HSE06. In r²SCAN+rVV10 a vibration at Γ is imaginary, at 35i cm⁻¹."]}, "run_times": {"this_property": ["HSE06 single point (8 atoms, 45 k-points): 13 s on 16 vCPUs (AMD EPYC).", "HSE06 DFPT permittivity and Born charges with their ground state (8 atoms, 45 k-points): 10 min on 16 vCPUs (AMD EPYC).", "HSE06 DFPT permittivity and Born charges with their ground state (8 atoms, 192 k-points, further k-points of its own for the field's response): 1.9 min on 32 vCPUs (AMD EPYC).", "Together these used 3.9 vCPU-hours."]}}